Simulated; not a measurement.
{"formula": "Y3Pd2Si3", "space_group": "Cmcm", "property": "dilute substitutional solute", "of": {"solute": "In"}, "method": {"name": "r²SCAN supercell, relaxed in a fixed cell and corrected for its strain", "program": "dft", "known_error": "In pure non-magnetic metals, plain r²SCAN missed 22 measured heats of solution by 0.13 eV on average and up to 0.5, 32 changes of volume by 0.6 Å³ and up to 3.8, with transition metals' the worst, and 18 bindings with a vacancy by 0.07 eV and up to 0.2, and all three heats at saturation were 0.3 to 0.7 eV too high; no compound was checked."}, "notes": ["One atom of In took the place of one of Si or Pd or Y in a supercell of 80 atoms that repeats every 10.4 Å, and the atoms were relaxed in the fixed cell. Each of five unlike sites was calculated.", "An element's sites are numbered in the order in which the structure lists them."], "structure": {"cell": {"a": 4.255, "b": 10.408, "c": 14.189}, "sites": [["Y", "4c", 0, 0.1317, 0.25], ["Y", "8f", 0, 0.4087, 0.1096], ["Pd", "8f", 0, 0.2995, 0.5965], ["Si", "4c", 0, 0.8358, 0.25], ["Si", "8f", 0, 0.1052, 0.0392]], "relaxed_in": "r²SCAN", "starting_structure": "a calculated one from the Materials Project"}, "values": {"replaces": "Si", "site": ["Si", "8f", 0, 0.1052, 0.0392], "heat_of_solution_from_its_element_eV": -0.39, "chemical_potential_of_the_replaced_atom_for_that_heat_from_its_element_eV": -1.31, "heat_of_solution_at_saturation_eV": 0.48, "change_of_volume_Å3_per_solute_atom": 10.4}, "ground_state": {"method": "r²SCAN", "program": "dft", "energy_above_hull_meV_per_atom": 4, "magnetic_order": "none"}, "notes_on_the_results": {"notes": ["Its heat of solution on Si2 is −0.39 eV, counted from tetragonal In (space group I4/mmm), so dissolving it gives off heat. That is for the growth of the host that favours the solute most, with a chemical potential, counted from the element at 0 K, of −1.31 eV for Si, in equilibrium with solid YPdSi from the Materials Project and solid YPd from the Materials Project. The heat would be −0.27 eV on Si1, 0.69 eV on Pd, 1.07 eV on Y1 and 1.62 eV on Y2, in the growth that favours each. So those differences needn't be site preferences. The In prefers the site of Si2 to that of Pd by 1.07 eV where the host is grown poorest in Si, and the site of Si2 to that of Pd by 0.62 eV where it is poorest in Pd or Y. At saturation the heat on Si2 is 0.48 eV, with chemical potentials, counted from the elements at 0 K, of −0.58 eV for In and −1.03 eV for Si, in equilibrium with solid YPdSi from the Materials Project and solid YPdIn from the Materials Project. The higher the heat at saturation, the less dissolves.", "With the In on Si2, relaxing moves the nearest atoms: 1 Si by 0.14 Å outwards; 3 Pd by 0.15 Å outwards on average. The In ends 0.08 Å off the site, and as nearest neighbours has 3 Pd at 2.63 to 2.83 Å, 1 Si at 2.65 Å and 3 Y at 3.07 to 3.12 Å. By the cell's stress and the host's bulk modulus, each atom of In would swell the crystal by 10.4 Å³, or 53% of a mean atom's volume. For the fixed cell's strain, 0.02 eV has been taken off its energy there. This state has no moments, and no run started with one on the solute.", "On Si1 the In would change the volume by +9.2 Å³, and has 2 Pd at 2.78 Å and 7 Y at 3.07 to 3.11 Å. On Pd it would change the volume by +6.5 Å³, and has 4 Si at 2.61 to 2.80 Å and 2 Y at 3.10 Å. On Y1 it would change the volume by −5.2 Å³, and has 5 Si at 3.03 to 3.12 Å, 4 Pd at 3.07 Å and 6 Y at 3.60 Å. On Y2 it would change the volume by −4.5 Å³, and has 4 Pd at 2.83 to 3.14 Å, 7 Si at 2.96 to 3.50 Å and 1 Y at 3.42 Å.", "No site between the atoms was calculated. Each cell was relaxed again after the In had been pushed 0.3 Å off its place, so that no symmetry could hold it. That gained no more than 0.02 eV. A lower form may still have been missed. Zero-point motion and the entropy of vibrations are left out."]}, "run_times": {"this_property": ["Choice of a supercell: 3 s on 16 vCPUs (AMD EPYC).", "r²SCAN single point, 13 runs: from 40 s (16 atoms, 480 k-points) to 9.5 min (80 atoms, 96 k-points, spin-polarised) on 16 vCPUs (AMD EPYC), summing to 37 min.", "r²SCAN relaxation in a fixed cell, 16 runs (80 atoms, 18 k-points): from 65 s (4 steps) to 4.8 min (spin-polarised, 5 steps) on 16 vCPUs, summing to 31 min.", "Together these used 18 vCPU-hours.", "Its runs, timed or not, include those on the perfect crystal, but not any shared ones behind its elements' energies and its competing phases."]}}